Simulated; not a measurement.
{"formula": "BaRhSn", "space_group": "P2_1/c", "property": "Mössbauer parameters", "of": {"nucleus": "119Sn"}, "method": {"name": "r²SCAN", "program": "dft", "known_error": "In our tests its isomer shifts missed 27 measured ones by 0.12 mm/s on average, and its splittings were typically a quarter off, and too large for tin(II)."}, "notes": ["The parameters are for atoms at rest. Velocities are for the γ ray of 23.87 keV. The splitting has the sign of eQVzz, for the excited level's tabulated quadrupole moment Q of −132 mb (Stone, IAEA, INDC(NDS)-0833, 2021).", "The isomer shift is against CaSnO₃ or SnO₂, from the density at the nucleus by a straight line that is fitted to the measured shifts of 27 sites. How well it ranks similar crystals hasn't been tested.", "Spin–orbit coupling is left out, which can move the gradients at and beside Sn. In our tests it moved some heavy elements' by next to nothing, and Bi's in Bi₂Se₃ by over half."], "values": {"sites": {"Sn": {"isomer_shift_mm_per_s": 1.91, "quadrupole_splitting_mm_per_s": -1.9, "Vzz_1e21_V_per_m2": 21.1, "asymmetry": 0.75, "Vzz_axis": "at 70° to its shortest bond (to Rh)"}}}, "structure": {"cell": {"a": 6.767, "b": 7.179, "c": 8.655, "beta": 123.21}, "sites": [["Ba", "4e", 0.2026, 0.1395, 0.4153], ["Rh", "4e", 0.3779, 0.6126, 0.3297], ["Sn", "4e", 0.2983, 0.6343, 0.5916]], "relaxed_in": "r²SCAN", "starting_structure": "a calculated one from the Open Quantum Materials Database"}, "ground_state": {"method": "r²SCAN", "program": "dft", "energy_above_hull_meV_per_atom": 0, "magnetic_order": "none"}, "notes_on_the_results": {"notes": ["By Löwdin's projections, Sn's valence shell holds 1.39 s and 2.77 p electrons, of which the p orbital along the axis of Vzz holds 0.82 electrons, and the two across it 0.97 each on average. These counts move charge from anions to cations, so they compare only between sites with like neighbours, and to about 0.03 electron. In our tests an imbalance of under 0.2 electron followed the gradient poorly. In a few test crystals an s electron was worth about +3.6 mm/s of shift, and a p electron −0.4."]}, "run_times": {"this_property": ["r²SCAN single point with electric field gradients, 2 runs (12 atoms): 20 s (280 k-points) and 30 s (540 k-points) on 16 vCPUs.", "r²SCAN single point (12 atoms, 280 k-points): 22 s on 16 vCPUs (AMD EPYC).", "Together these used 19 vCPU-minutes."]}}